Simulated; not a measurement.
{"title": "In(CH₃)₃(g) → In(CH₃)₂* + CH₃*, at the two atoms of one dimer (bare Si and bare Si) on otherwise H-covered Si(001)-2×1", "sort": "dissociative adsorption", "process": "epitaxy on Si from the vapour, or its doping, pretreatment or contamination", "equation": "In(CH₃)₃(g) → In(CH₃)₂* + CH₃*", "surface": "H-covered Si(001)-2×1: rows of dimers, eight to a cell. Each dangling bond bears H, except at the reacting site. The site is the two atoms of one dimer (Si and Si), which are bare. What it costs to uncover a site isn't counted. In the equation, * marks a group on the surface.", "molecules": ["trimethylindium"], "series": [{"series": "dissociative adsorption, as the reaction changes (crystal: Si; face: (001)-2×1; cover of the other sites: H; at the two atoms of one dimer (bare Si and bare Si))", "what_changes": "the reaction", "here": "In(CH₃)₃(g) → In(CH₃)₂* + CH₃*"}, {"series": "dissociative adsorption, as the crystal changes (reaction: In(CH₃)₃(g) → In(CH₃)₂* + CH₃*; face: (001)-2×1; cover of the other sites: H; site: the two atoms of one dimer)", "what_changes": "the crystal", "here": "Si, at the two atoms of one dimer (bare Si and bare Si)"}, {"series": "dissociative adsorption, as the face changes (reaction: In(CH₃)₃(g) → In(CH₃)₂* + CH₃*; crystal: Si; cover of the other sites: H)", "what_changes": "the face", "here": "(001)-2×1, at the two atoms of one dimer (bare Si and bare Si)"}, {"series": "dissociative adsorption, as the cover of the other sites changes (reaction: In(CH₃)₃(g) → In(CH₃)₂* + CH₃*; crystal: Si; face: (001)-2×1; at the two atoms of one dimer (bare Si and bare Si))", "what_changes": "the cover of the other sites", "here": "H"}, {"series": "dissociative adsorption, as the site changes (reaction: In(CH₃)₃(g) → In(CH₃)₂* + CH₃*; crystal: Si; face: (001)-2×1; cover of the other sites: H)", "what_changes": "the site", "here": "at the two atoms of one dimer (bare Si and bare Si)"}], "method": {"slab": "The slab has 7 atomic layers, and was built at the bulk's r²SCAN+rVV10 lattice constants. Its lowest two layers are held, as is the underside's ending of H. The top's reconstruction and cover were chosen, and weren't tested against others. For this record DFT relaxed all but the 64 held atoms of the slab's 158 (Si₁₁₂H₄₆), in a periodic cell of 15.37 by 15.37 Å at 90° (2.36 nm²) that is 27.5 Å high. Any DFT that went into making the slab beforehand, as for its lattice constants, was done in our DFT code, another plane-wave PAW code.", "dft": "Plane-wave PAW DFT in VASP 6.6.1, with a cutoff of 500 eV, the single k-point (0.25, 0.25), Gaussian smearing of 0.02 eV and a dipole correction. Each gas is one molecule in a box, at the same cutoff. The PAW datasets are VASP's C_GW_new, H_GW, In_d and Si, whose projectors are applied in real space on slabs. Structures were converged on r²SCAN+rVV10's own forces, to 0.03 eV/Å unless a doubt says otherwise, by our optimiser, in which a learned potential only chooses the next point. Each energy is then a single point from a fresh start, with its total moment held at a whole number. Where a closed shell on a slab had orbitals that polarise easily, or a narrow gap, a start with opposed moments was tried too, and a triplet if that won, if the gap was narrow or, in r²SCAN+rVV10, if one atom had filled and empty levels close together. A molecule with a small gap was tried at other total moments. Other methods began from r²SCAN+rVV10's moments, and on a slab kept an open shell's total. The lowest state is given, and that search can miss a lower one. The values in HSE06-D3(BJ), rev-vdW-DF2 and RPBE are such single points on r²SCAN+rVV10's structures, and not those methods' own minima or saddles. RPBE has no dispersion term, so can put a state that dispersion binds, as it does a large adsorbed molecule, far too high. Short launches in RPBE start each run, seed its spins, and print the charges of r²SCAN+rVV10's orbitals, which they then hold still. Their energies and forces, of which VASP can warn, aren't used.", "search": "Paths were searched with the potential PET-MAD (PET-MAD-S 1.6, learned from r²SCAN without spin), with D3(BJ) added. From 2 choices of reacting atoms it relaxed 101 poses with the bonds half made, tried to climb from 7 of them to saddles, and drove the bonds from 26 other starts, and found 12 paths, repeats included. One of the lowest paths was then tried in DFT. A lower path, or another reaction altogether, may exist. Any barrier between the gas and the path's start wasn't searched for in DFT.", "clusters": "A value “on a cluster” is the slab's in HSE06-D3(BJ), plus the named method's less HSE06-D3(BJ)'s on C3H21InSi9, which is cut from each structure around the reacting atoms, with H on its 12 cut bonds. A gas is its own cluster. Those runs are PySCF's, all-electron and scalar-relativistic (X2C), with density fitting and no counterpoise correction. The functionals are in x2c-TZVPPall with added diffuse functions, and the VV10 and rVV10 terms are evaluated on densities that were converged without them. Whatever the cluster leaves out, such as most of a molecule's binding by dispersion, stays the hybrid's. As a test of the cut, the change from r²SCAN+rVV10 to HSE06-D3(BJ) in the reaction energy differs by 0.04 eV between cluster and slab, or 1% of that value. In six other cases, ωB97M-V's values on a cluster lay a mean 0.07 eV (6%) from its values on the whole slab in our DFT code, mostly binding more, and 0.19 eV (25%) for one adsorption.", "zero_point_terms": "They are harmonic, from the vibrations of 19 atoms at and around the reacting bonds, with all the others held. Each is for r²SCAN+rVV10's own states, and needn't suit a method whose value is between others. DFT's are from central differences of 0.03 Å, which soften the turning of an X–H, so that a free H₂'s or HF's reads up to about 200i cm⁻¹. "}, "known_errors": ["This sort of step missed our check against measurements. Against 3 measured activation energies of hydrides' and HCl's sticking on Si(001) and Ge(001), with zero-point terms added and the lowest of our mechanisms for each, r²SCAN+rVV10 was off by 0.33 eV on average (98% of their mean size), and too low in each. On the same structures the error was 0.26 eV (77%) in HSE06-D3(BJ), 0.21 eV (62%) in rev-vdW-DF2, 0.19 eV (57%) in RPBE. An apparent activation energy of sticking is only a rough measure of the saddle's energy from the gas. These checks, and any counts of repeated searches, are from calculations in our DFT code, another code. On our DFT code's structures for 81 cases, VASP's barriers and energies differed from that code's by a mean 0.016 eV in r²SCAN+rVV10 (1.4% of their mean size), by 0.009 eV or less in HSE06-D3(BJ) and RPBE (under 1%), and by 0.031 eV in rev-vdW-DF2 (3%). In the 38 quickest of 64 cases that were repeated whole, r²SCAN+rVV10's values differed by a median 0.013 eV (1%). But three of those searches ended with another path or site, and had values up to fourfold, or 1.5 eV, apart.", "In 94 random steps of this kind, a second search with two to four times the tries found a path more than 0.1 eV lower, or one with no barrier, in 6, where barriers averaged 1.0 eV. Six slower ones hadn't ended, and neither search can find a mechanism that wasn't among its routes.", "In our DFT code, a finer k-mesh moved barriers and reaction energies by under 0.01 eV on average (under 1%), and by 0.17 eV at most.", "Energies are electronic ones, extrapolated to no smearing, with no zero-point, thermal or entropy terms and no spin–orbit coupling. They hold for this slab and coverage, and the slab's size wasn't varied for this case."], "reacting_bonds": {"site_and_mechanism": "In(CH₃)₂ goes to a surface Si atom and CH₃ to the other", "bonds_to_form": ["In159–Si12", "C160–Si11"], "bonds_to_break": ["In159–C160"]}, "outcome": "No barrier was found along this path. DFT followed it downhill to the reacted state. It starts 0.42 eV below the reactants apart, with the gas's nearest atom 2.6 Å from one of the surface's. The gas can also stay whole, as the adsorbed complex, and the barrier from that is unknown.", "values": [{"quantity": "barrier from the path's start to its end", "definition": "No saddle was found, in r²SCAN+rVV10. The other methods didn't test that.", "eV": {"r²SCAN+rVV10": 0.0}}, {"quantity": "adsorption energy", "definition": "The energy of the adsorbed complex less that of the reactants apart. It's negative where the gas binds, before it reacts. Only places near the reacting sites were searched.", "eV": {"r²SCAN+rVV10": -0.89, "HSE06-D3(BJ)": -0.96, "rev-vdW-DF2": -0.83, "RPBE": 0.06, "ωB97M-V on a cluster": -0.87}, "agreement": "The slab's 3 methods with dispersion agree on the sign, and span 0.13 eV, or 15% of r²SCAN+rVV10's value. RPBE, without dispersion, has the opposite sign to r²SCAN+rVV10.", "zero_point_term_to_add_eV": {"r²SCAN+rVV10": 0.03}}, {"quantity": "reaction energy", "definition": "The energy of the path's end less that of the reactants apart. It's negative where the step releases energy. The product is the minimum in which this path ends, and may not be the lowest.", "eV": {"r²SCAN+rVV10": -3.26, "HSE06-D3(BJ)": -3.38, "rev-vdW-DF2": -3.03, "RPBE": -2.31, "ωB97M-V on a cluster": -3.31}, "agreement": "The slab's 3 methods with dispersion agree on the sign, and span 0.35 eV, or 11% of r²SCAN+rVV10's value. RPBE, without dispersion, has the same sign as r²SCAN+rVV10.", "zero_point_term_to_add_eV": {"r²SCAN+rVV10": 0.09}}], "notes": ["HSE06-D3(BJ)'s exact exchange is on VASP's coarser grid (PRECFOCK = Fast). "], "states": {"about": "All of these are r²SCAN+rVV10's, unless a key names another method. An atom's number is its place in the cell, and a bonded neighbour is any atom within about 1.3 times the sum of the covalent radii, which at a saddle can be a mere contact. Energies count from the surface before the step, with any arriving gas far away. A slab's gap and edges are those of the whole thin slab at its k-points, surface states and underside included, so they aren't the material's own. Those points omit Γ, so they can overstate even the slab's gap, and serve only to compare states. Where a molecule has no bound empty level, its LUMO is a state of its box. The dipole is the whole cell's, and is positive where its positive end is on top. Bader's charges are left out where their basins were doubtful, and on a slab with covalent bonds between like atoms, where their signs can mislead. Hirshfeld's are on another scale, and are usually several times smaller. ", "in_order": [{"state": "the surface before the step", "is": "a minimum", "bonded_neighbours_Å": {"Si11": "Si12 2.30, Si23 2.38, Si27 2.38", "Si12": "Si11 2.30, Si28 2.33, Si24 2.33"}, "hirshfeld_charges_e": {"Si11": -0.09, "Si12": 0.09}, "gap_eV": {"r²SCAN+rVV10": 1.17, "HSE06-D3(BJ)": 1.56}, "band_edges_from_the_vacuum_eV": {"r²SCAN+rVV10": {"highest_filled": -5.15, "lowest_empty": -3.98}, "HSE06-D3(BJ)": {"highest_filled": -5.34, "lowest_empty": -3.78}}, "dipole_e_Å": 0.15}, {"state": "the arriving gas", "is": "a molecule of InC₃H₉", "lengths_Å": {"In159–C160": 2.17}, "bonded_neighbours_Å": {"In159": "C164 2.17, C168 2.17, C160 2.17", "C160": "H162 1.09, H163 1.09, H161 1.09, In159 2.17"}, "hirshfeld_charges_e": {"In159": 0.57, "C160": -0.26}, "homo_lumo_gap_eV": {"r²SCAN+rVV10": 4.73, "HSE06-D3(BJ)": 5.37}}, {"state": "the adsorbed complex", "is": "a minimum off the path, the lowest that was found with the gas whole, which may lie at another site", "energy_eV": -0.89, "lengths_Å": {"In159–C160": 2.19, "In159–Si12": 2.81, "H166–Si25": 3.23}, "bonded_neighbours_Å": {"Si12": "Si11 2.32, Si24 2.37, Si28 2.37, In159 2.81", "Si25": "Si41 2.35, Si13 2.36, Si9 2.36, Si44 2.38", "In159": "C160 2.19, C164 2.20, C168 2.20, Si12 2.81", "C160": "H162 1.09, H163 1.09, H161 1.09, In159 2.19", "H166": "C164 1.10"}, "hirshfeld_charges_e": {"Si12": -0.03, "Si25": 0.01, "In159": 0.39, "C160": -0.26, "H166": -0.01}, "gap_eV": {"r²SCAN+rVV10": 1.09, "HSE06-D3(BJ)": 1.51}, "dipole_e_Å": -0.23}, {"state": "the path's start", "is": "no minimum, but the point from which DFT's free relaxation began, as the potential's search placed it", "energy_eV": -0.42, "lengths_Å": {"In159–Si12": 3.78, "C160–Si11": 4.14, "In159–C160": 2.19}}, {"state": "the path's end", "is": "a minimum", "energy_eV": -3.26, "lengths_Å": {"In159–Si12": 2.59, "C160–Si11": 1.89, "In159–C160": 4.11}, "bonded_neighbours_Å": {"Si11": "C160 1.89, Si27 2.36, Si23 2.36, Si12 2.42", "Si12": "Si24 2.35, Si28 2.36, Si11 2.42, In159 2.59", "In159": "C168 2.17, C164 2.17, Si12 2.59", "C160": "H162 1.09, H161 1.09, H163 1.09, Si11 1.89"}, "hirshfeld_charges_e": {"Si11": 0.12, "Si12": -0.06, "In159": 0.46, "C160": -0.2}, "gap_eV": {"r²SCAN+rVV10": 1.96, "HSE06-D3(BJ)": 2.4}, "dipole_e_Å": 0.47}]}, "structures": {"about": "Positions in Å of the reacting groups and the atoms that hold them, with the vacuum along +z. The slab is periodic in its plane, so two bonded atoms may be printed a cell apart. The minima and saddles are r²SCAN+rVV10's.", "the path's start": "Si11 8.72 7.69 14.55; Si12 10.92 7.68 15.24; Si23 7.77 5.71 13.77; Si24 11.40 5.80 13.83; Si27 7.77 9.66 13.77; Si28 11.40 9.56 13.84; In159 9.45 7.56 18.72; C160 7.52 8.53 18.42; H161 7.18 8.80 19.43; H162 7.57 9.45 17.84; H163 6.77 7.87 17.99; C164 11.16 8.77 19.31; H165 11.08 8.93 20.39; H166 12.10 8.25 19.11; H167 11.17 9.74 18.81; C168 9.38 5.44 19.21; H169 9.52 4.80 18.33; H170 10.16 5.19 19.94; H171 8.40 5.21 19.64", "the path's end": "Si11 8.41 7.69 15.01; Si12 10.82 7.68 15.01; Si23 7.80 5.78 13.76; Si24 11.41 5.78 13.75; Si27 7.80 9.60 13.76; Si28 11.41 9.59 13.76; In159 11.75 7.62 17.43; C160 7.70 7.68 16.76; H161 8.00 6.78 17.30; H162 8.05 8.55 17.32; H163 6.61 7.71 16.73; C164 10.81 8.87 18.93; H165 9.95 8.33 19.33; H166 11.49 9.09 19.75; H167 10.45 9.81 18.49; C168 13.32 6.21 17.91; H169 12.90 5.41 18.51; H170 13.75 5.78 17.00; H171 14.12 6.69 18.48"}, "run_times": ["relaxations with the learned potential PET-MAD and D3(BJ) (158 atoms): 69 s on 8 vCPUs (AMD EPYC).", "search for the step's paths with the learned potential PET-MAD and D3(BJ) (171 atoms): 10,489 s on 16 vCPUs (AMD EPYC).", "single points of a molecule or a capped cluster in HSE06-D3(BJ), ωB97M-V, r²SCAN+rVV10, in a triple-zeta basis, in PySCF, 2 runs (13 to 21 atoms): 60 to 269 s each on 8 vCPUs (AMD EPYC, Intel Xeon).", "single points of a molecule or a capped cluster in HSE06-D3(BJ), ωB97M-V, r²SCAN+rVV10, in a triple-zeta basis, in PySCF, 2 runs (34 atoms): 430 to 470 s each on 16 vCPUs (AMD EPYC)."]}